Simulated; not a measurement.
{"material": "amorphous Si₆₆Al₁₇B₁₇ oxynitride with 54% N", "family": "silicate glasses and oxynitrides", "design": {"base": "Si", "second": "Al", "second_percent": 17, "third": "B", "third_percent": 17, "fourth": null, "fourth_percent": 0, "nitrogen": 54}, "nominal_atomic_percent": {"Al": 6.96, "B": 6.96, "N": 31.88, "O": 27.15, "Si": 27.04}, "method": "The learned potential PET-MAD-S 1.6 cooled 6 melts of about 100 atoms (starting temperature 3700 to 4300 K) at 100 to 120 K/ps, with its pressure corrected to DFT's, to 45% of their starting temperature, and then to 300 K in a few ps. r²SCAN+rVV10 then relaxed each glass's atoms and volume at 0 K. Springs kept the hot anions from pairing. So fast a quench leaves more disorder than a real glass has, and the composition may really crystallise or unmix. VASP then calculated the cells in r²SCAN+rVV10 at one k-point, without spin. A cell counts as relaxed if no force is over 0.15 eV/Å. A learned potential proposes how the ions follow a strain or a field, and directions in which it slides are pinned. That can leave one cell's modulus a fifth too high. The moduli are Voigt's averages, an upper bound. Neighbours are counted within 1.32 times the cation's usual distance to its three nearest anions, and their means are over the cations. The mean bond length averages each kind of bond's median. The formation energy is from the elements' crystals and molecules, whose runs had their own cutoff and k-meshes, with no correction. The electrons' responses are plain r²SCAN's. The spectrum is of independent electrons on a finer mesh, with the empty bands raised by HSE06's shift. Tauc's line is fitted where α is 30,000 to 200,000 per cm, and no gap is given where it ends well below the cells' lowest transitions. The index is at 633 nm, from ε∞ in a finite field, with that spectrum's dispersion.", "check_against_measurements": {"summary": "Against measurements on dense films and bulk glasses of oxides and oxynitrides, this method's mean error, and its root-mean-square error in a change, were: density 1% low and 5% (45 cases); Young's modulus 18% low and 21% (29 cases); index 1% high and 3% (34 cases); dielectric constant κ 3% low and 37% (76 cases); Tauc gap 13% low and 23% (31 cases, and 1 with no value). Over amorphous materials of all sorts, they were 1% high and 2% for 50 bond lengths, and 1% high and 13% for 53 coordination numbers. No formation energy or thermal conductivity was compared.", "properties": {"density": {"bar": "met", "least_change_taken_as_resolved": "12%"}, "Young's modulus": {"bar": "missed, with an error in a change of 21% (23% among films), against a bar of 11% and 64% for predicting no change", "least_change_taken_as_resolved": "26%"}, "refractive index": {"bar": "missed, with an error in a change of 4.1% among films, against a bar of 3.5% and 19% for predicting no change", "least_change_taken_as_resolved": "7%"}, "dielectric constant κ": {"bar": "missed, with an error in a change of 37% (45% among films), against a bar of 15% and 90% for predicting no change", "least_change_taken_as_resolved": "45%"}, "Tauc gap": {"bar": "missed, with an error in a change of 23%, against a bar of 9% and 39% for predicting no change", "least_change_taken_as_resolved": "26%"}, "mean bond length": {"bar": "missed, with an error in a change of 2.7% among films, against a bar of 2% and 22% for predicting no change", "least_change_taken_as_resolved": "4%"}, "mean coordination number": {"bar": "missed, with an error in a change of 13% (15% among films), against a bar of 10% and 69% for predicting no change", "least_change_taken_as_resolved": "17%"}}}, "caution": "Some of these results are doubtful; see the notes after them.", "density_g_per_cm3": {"mean": 2.694, "standard_error": 0.039, "cells": 6}, "youngs_modulus_gpa": {"mean": 151.658, "standard_error": 7.022, "cells": 6}, "refractive_index": {"mean": 1.8, "standard_error": 0.01, "cells": 4}, "static_dielectric_constant": {"mean": 6.907, "standard_error": 0.194, "cells": 4}, "tauc_gap_ev": {"mean": 5.107, "standard_error": 0.107, "cells": 4}, "mean_coordination": {"mean": 3.822, "standard_error": 0.017, "cells": 6}, "mean_bond_length_angstrom": {"mean": 1.681, "standard_error": 0.004, "cells": 6}, "formation_energy_ev_per_atom": {"mean": -1.838, "standard_error": 0.003, "cells": 6}, "reuss_lower_bound_on_youngs_modulus_gpa": 142.928, "neighbours": {"Al": {"N": {"number": 2.405, "median_distance_angstrom": 1.855}, "O": {"number": 1.524, "median_distance_angstrom": 1.78}}, "B": {"N": {"number": 2.0, "median_distance_angstrom": 1.444}, "O": {"number": 0.905, "median_distance_angstrom": 1.377}}, "N": {"Al": {"number": 0.526, "median_distance_angstrom": 1.855}, "B": {"number": 0.438, "median_distance_angstrom": 1.444}, "Si": {"number": 2.089, "median_distance_angstrom": 1.73}}, "O": {"Al": {"number": 0.39, "median_distance_angstrom": 1.78}, "B": {"number": 0.232, "median_distance_angstrom": 1.377}, "Si": {"number": 1.561, "median_distance_angstrom": 1.633}}, "Si": {"N": {"number": 2.46, "median_distance_angstrom": 1.73}, "O": {"number": 1.571, "median_distance_angstrom": 1.633}}}, "spectrum": {"note": "Near and below the gap it includes the defect states that so fast a quench leaves.", "photon_energy_ev": [4.1, 4.6, 5.1, 5.6, 6.1, 6.6, 7.1, 7.6, 8.1], "epsilon_2": [0.0, 0.005, 0.041, 0.152, 0.369, 0.67, 1.069, 1.52, 1.959]}, "notes_on_the_results": {"known_limit": "Over the 6 cells of amorphous Si₆₆Al₁₇B₁₇ oxynitride with 54% N, 4 of the 42 B atoms have only two neighbours. The learned potential's fast quench often leaves such atoms, so boron's coordination here, and the properties that depend on it, needn't be a real glass's.", "remarks": ["HSE06's highest filled and lowest empty levels at Γ, which may be a defect's, lie 4.76, 4.72, 4.45, 4.36 eV apart in the cells. It puts the six levels on each side of the gap 0.95 eV further apart, on average, than r²SCAN does.", "Tauc's line is fitted to the cells' mean r²SCAN spectrum of independent electrons, raised by that much, where α is 30,000 to 200,000 cm⁻¹. α first reaches 10,000 cm⁻¹ at 5.45 eV and 100,000 cm⁻¹ at 6.60 eV.", "The cells' own indices are 1.807, 1.777, 1.792, 1.822, and those cells' mean density is 2.726 g/cm³."]}, "run_times": ["melt and quench on the learned potential PET-MAD-S 1.6 (with VASP's single points, to correct its pressure), 6 runs (100 to 103 atoms): 5,134 to 7,216 s each on 4 vCPUs (AMD EPYC, Intel Xeon).", "r²SCAN+rVV10 relaxation in VASP, 6 runs (100 to 103 atoms): 331 to 563 s each on 16 vCPUs (AMD EPYC).", "r²SCAN response to a field in VASP, 4 runs (100 atoms): 683 to 970 s each on 16 vCPUs (AMD EPYC).", "r²SCAN+rVV10 force constants in VASP, 4 runs (100 atoms): 319 to 556 s each on 16 vCPUs (AMD EPYC, Intel Xeon).", "r²SCAN+rVV10 elastic constants in VASP, 6 runs (100 to 103 atoms): 364 to 591 s each on 16 vCPUs (AMD EPYC, Intel Xeon).", "HSE06 levels in VASP, 4 runs (100 atoms): 80 to 156 s each on 16 vCPUs (AMD EPYC, Intel Xeon).", "r²SCAN optical spectrum in VASP, 4 runs (100 atoms): 317 to 513 s each on 16 vCPUs (AMD EPYC, Intel Xeon)."]}